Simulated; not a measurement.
{"formula": "ScHfRhCu", "space_group": "F-43m", "property": "orbital make-up of the electronic states", "method": {"name": "r²SCAN, with Löwdin's projections of the states", "program": "our DFT code", "known_error": "In our tests on 61 crystals, our DFT code and VASP agreed within 0.05 eV on a centre and 1 point on a share nine times in ten, but another choice of orbitals often changes a share by 10 to 60% of itself, and typically moves a centre by 0.1 eV, or by 0.3 for an early metal's d and 0.7 for a metal's p."}, "notes": ["Our DFT code projects the states on free atoms' orbitals, made orthogonal by Löwdin's method, and our own script averages over energy, so counts and shares are approximate.", "A shell's centre is the mean energy of the middle 80% of its filled states, over all its element's atoms, and its marks are the means around their 10% and 90% points. Its count includes its share of the bonds, so a formally empty shell has one too.", "Energies are from the Fermi level, and states are counted down to −12 eV, or −17 for Sc 3d and Hf 5d. A shell may have gaps between its marks, so its centre is a mean and needn't be a level. Weight in a distant band can pull a mark far out, and the centre too.", "Densities of states are of both spins, and are converged to about 5%, except beside narrow peaks and in dips. Those at the Fermi level are averaged over about 0.1 eV, so beside a steep edge they take in its tail.", "The rest of the states lies in shells that aren't named, such as most elements' outer s, or in no orbital, as between the atoms. Most metals' empty p shells aren't projected on, so their neighbours' counts and shares take in part of that weight.", "The d shell of Sc is wide enough to take in part of the neighbours' states, so its weight in the filled states and at the Fermi level can be too high.", "These states are calculated without spin–orbit coupling, which would split Hf 5d."], "structure": {"cell": {"a": 6.469}, "sites": [["Sc", "4a", 0, 0, 0], ["Hf", "4b", 0.5, 0.5, 0.5], ["Rh", "4c", 0.25, 0.25, 0.25], ["Cu", "4d", 0.75, 0.75, 0.75]], "relaxed_in": "r²SCAN", "starting_structure": "a calculated one from the Alexandria database"}, "values": {"filled_shells": {"Sc 3d": {"electrons_per_atom": 1.8, "centre_eV": -2.48, "lower_mark_eV": -4.6, "upper_mark_eV": -0.4}, "Hf 5d": {"electrons_per_atom": 3.0, "centre_eV": -2.61, "lower_mark_eV": -4.6, "upper_mark_eV": -0.4}, "Rh 4d": {"electrons_per_atom": 8.3, "centre_eV": -3.14, "lower_mark_eV": -4.3, "upper_mark_eV": -1.9}, "Cu 3d": {"electrons_per_atom": 9.7, "centre_eV": -3.51, "lower_mark_eV": -4.2, "upper_mark_eV": -2.5}}, "states_at_the_fermi_level_per_eV_per_atom": 0.64, "mean_states_per_eV_per_atom_in_ranges_from_the_fermi_level": {"−1.5 to 0 eV": 0.52, "−0.3 to 0 eV": 0.64, "0 to 0.3 eV": 0.67, "0 to 1.5 eV": 0.96}, "shares_at_the_fermi_level_percent": {"Hf 5d": 38, "Sc 3d": 22, "Rh 4d": 13, "Cu 3d": 6, "the rest": 22}, "states_at_the_fermi_level_per_eV_per_atom_of_its_element": {"Sc 3d": 0.57, "Hf 5d": 0.97, "Rh 4d": 0.34, "Cu 3d": 0.14}}, "ground_state": {"method": "r²SCAN", "program": "our DFT code", "energy_above_hull_meV_per_atom": 50, "magnetic_order": "none"}, "notes_on_the_results": {"notes": ["Within 1.5 eV of the Fermi level the density of states, per eV and atom and averaged over about 0.1 eV, is highest (1.52) at +1.40 eV. Within 1.5 eV of the Fermi level it is lowest (0.31) at −1.35 eV."]}, "run_times": {"this_property": ["Our DFT code, r²SCAN single point with density of states (4 atoms, 10×10×10 k-mesh, 18×18×18 k-mesh for the density of states): 24 s on 4 vCPUs (AMD EPYC)."]}}